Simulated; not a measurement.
{"material": "amorphous SiO₂/largely crystalline HfO₂ with an oxide layer of 75% Mg and 25% Zr", "family": "dipole layers between amorphous silica and largely crystalline hafnia", "design": {"dopant": "Zr", "codopant": "Mg", "share": 75}, "added_cations_1e14_per_cm2": {"Mg": 5.44, "Zr": 1.81}, "method": "Learned potentials made this structure. NEP89 quenched the two films, and PET-MAD relaxed them, and then, with every mass set to 25 u, melted the middle of the stack at 5000 K, held it at 3200 K for 4.5 ps, cooled it to 1400 K in 9 ps and then to 100 K, and relaxed it. r²SCAN at 500 eV (PAW, Γ point, dipole correction) then relaxed it for up to 12 steps, towards 0.12 eV/Å. Atoms tagged 0 stayed where the potentials put them, and those tagged 2 moved as one body. The undoped stacks' and crystalline oxides' values were calculated beforehand in the DFT code, with the same PAW files. A threshold shift is the vacuum step of a blank, which is the same stack with a layer of HfO₂, less this stack's.", "check_against_measurements": "This method missed its check: for six elements, differences between mean shifts were 0.32 V off, where 0.25 was allowed and predicting no change gives 0.44. That supports a large change's direction, and not its size. The other quantities are unchecked. No measured shift was compared for Zr.", "limits": "There is no silicon channel, gate metal or fixed charge, and the layer was put at the interface by hand. The potentials have no explicit long-range electrostatics. PET-MAD's energies favour large dipoles more than r²SCAN's do, so it probably exaggerates differences between layers. The slab's free faces can set its gap. The melt's height is fixed by an assumed volume for each oxide, which the added thickness mostly repeats.", "note": "This is one small glass. Its step scatters from glass to glass by 0.6 to 1.2 V, depending on the layer, so only the mean of many is a prediction. A state's shares are as the DFT code divides it among the atoms, and another division would give other shares.", "zero_of_the_shifts": "The blank only adds HfO₂ to HfO₂, which should shift nothing, yet its vacuum step lies 0.26 ± 0.05 V from that of the stack with no layer, for an unknown cause. So the zero of these shifts is unsure by about that much, and those from the blank were mostly more negative than the measured ones. This layer's mean shift is negative from the blank and positive from the stack with no layer, so the calculation doesn't show which way it moves a threshold.", "threshold_shift_of_all_cells_V": {"mean": -0.155, "standard_error": 0.074, "cells": 128, "mean_from_the_stack_with_no_layer": 0.11}, "r2SCAN": {"vacuum_step_hafnia_less_silica_eV": -1.22, "slab_gap_eV": 3.9, "highest_filled_state_shares": {"Si": 0.03, "O": 0.95, "Hf": 0.01, "Mg": 0.01, "Zr": 0.0}, "lowest_empty_state_shares": {"Si": 0.0, "O": 0.4, "Hf": 0.6, "Mg": 0.0, "Zr": 0.0}, "threshold_shift_V": -0.027, "largest_force_left_eV_per_angstrom": 0.319, "dopants": {"Mg": {"effective_coordination_number": 4.32, "oxygen_bond_angstrom": 2.044, "share_of_its_oxygens_on_Si": 0.5, "share_of_its_oxygens_on_Hf": 0.55}, "Zr": {"effective_coordination_number": 4.56, "oxygen_bond_angstrom": 2.015, "share_of_its_oxygens_on_Si": 0.33, "share_of_its_oxygens_on_Hf": 0.44}}, "Si_O_Si_bridges": 42, "oxygens_on_one_Si": 12, "O_O_bonds": 0}, "structure_from_the_learned_potentials": {"cell_angstrom": [10.5, 10.5, 28.0], "elements": "Si O O O O O O Si O Si O O Si O Si Si O O O O O O O Si O Si Si Si O Si O O Si O Si O O O Si Si O O O O O O Si Si O O O O O O Si Si O O O O O Si Si O O O O Si O Si O Si Hf O O Hf O O Hf Hf Hf O O Hf O O Hf O O O O O O Hf Hf O O Hf O O O O O O O O Hf O O Hf O O Hf Hf O O Hf O O O O O O Hf O Hf O O O Hf O O O Hf Hf Hf Hf O O O O O Hf Hf O O Mg Zr Mg O O Mg Mg O O O Zr O O Mg Mg O", "tags": "111010101010111010011001010101100011111010010110000111001101001101000001211112221112221121212212111211121112221221221211222121111212212121212222111111111111111111", "positions_angstrom": [[8.577, 3.649, 13.095], [2.067, 0.007, 11.179], [0.636, 6.453, 13.446], [4.388, 4.452, 5.958], [2.491, 7.885, 11.527], [7.135, 4.186, 5.891], [2.752, 2.46, 11.564], [8.097, 5.47, 6.266], [7.694, 2.573, 12.044], [2.338, 1.19, 5.702], [6.636, 1.56, 9.662], [5.652, 2.505, 7.335], [5.435, 7.369, 9.567], [6.87, 6.572, 9.789], [0.358, 5.593, 12.101], [0.326, 8.301, 8.327], [8.257, 8.126, 11.886], [5.387, 7.601, 7.936], [7.51, 8.94, 6.869], [5.465, 8.676, 10.567], [1.828, 5.361, 11.336], [2.685, 3.723, 7.67], [7.8, 0.941, 7.46], [1.4, 1.616, 11.147], [9.202, 10.196, 5.314], [6.842, 2.821, 10.685], [0.176, 9.542, 5.645], [3.115, 6.376, 11.294], [9.549, 5.746, 5.565], [4.106, 2.039, 10.797], [9.991, 6.376, 10.972], [5.148, 8.707, 5.674], [6.307, 1.23, 8.107], [0.181, 9.492, 7.259], [1.579, 9.004, 10.804], [4.359, 0.844, 16.006], [9.473, 8.209, 9.253], [4.098, 6.49, 9.985], [7.316, 5.234, 8.976], [5.132, 10.328, 5.93], [0.213, 1.55, 12.15], [1.743, 5.409, 5.73], [5.978, 4.854, 8.172], [9.925, 4.304, 12.448], [0.517, 6.892, 7.537], [3.684, 1.987, 9.226], [4.02, 1.948, 14.837], [0.481, 6.482, 5.963], [0.49, 7.967, 5.177], [2.345, 2.781, 5.245], [3.814, 0.568, 5.385], [4.245, 9.095, 12.967], [1.613, 8.666, 9.23], [5.011, 7.789, 18.114], [2.765, 4.144, 6.1], [6.256, 7.944, 6.605], [7.638, 4.045, 10.012], [2.797, 1.348, 14.023], [8.501, 5.274, 7.842], [5.285, 3.166, 11.128], [6.557, 0.323, 5.267], [7.849, 10.387, 6.198], [5.272, 9.72, 11.846], [2.804, 7.544, 15.406], [1.267, 0.123, 5.073], [1.135, 2.134, 9.583], [5.297, 0.058, 7.556], [2.272, 2.344, 8.415], [1.971, 1.234, 7.286], [5.749, 4.013, 6.781], [7.004, 6.656, 5.986], [9.456, 7.894, 10.866], [10.052, 2.196, 22.492], [5.19, 5.64, 14.898], [6.978, 4.023, 19.145], [0.521, 5.608, 18.802], [10.063, 0.215, 18.541], [3.654, 3.945, 22.919], [2.212, 7.444, 21.397], [4.803, 5.694, 22.485], [2.969, 3.899, 17.31], [7.703, 9.223, 17.298], [4.211, 2.612, 18.271], [10.05, 5.696, 22.501], [6.052, 5.694, 20.9], [6.094, 0.443, 22.866], [0.487, 2.096, 18.754], [1.856, 3.944, 19.197], [8.903, 7.447, 22.927], [2.52, 9.254, 17.526], [8.906, 0.452, 22.927], [1.858, 2.105, 17.258], [8.904, 3.944, 22.922], [4.801, 9.191, 22.491], [0.777, 9.158, 18.73], [0.802, 9.189, 20.915], [9.683, 5.535, 17.211], [8.517, 3.871, 17.611], [1.953, 0.493, 19.325], [0.845, 3.947, 22.865], [7.314, 7.412, 19.242], [3.588, 3.395, 15.509], [9.785, 3.902, 19.174], [3.33, 9.192, 21.103], [9.978, 7.464, 19.003], [8.88, 2.561, 14.224], [3.139, 7.245, 17.487], [8.581, 2.197, 21.103], [0.846, 0.446, 22.865], [7.467, 7.446, 21.394], [7.228, 5.817, 17.041], [3.654, 7.444, 22.918], [10.053, 9.195, 22.502], [6.024, 5.889, 18.674], [8.58, 9.198, 21.116], [3.326, 5.694, 21.102], [7.876, 8.819, 13.717], [0.809, 2.195, 20.91], [4.935, 0.19, 18.694], [7.358, 0.496, 19.292], [0.8, 5.699, 20.913], [3.333, 2.193, 21.109], [6.095, 3.951, 22.866], [6.014, 2.043, 18.791], [3.655, 0.442, 22.922], [6.336, 9.23, 18.771], [9.68, 2.337, 17.187], [4.251, 5.415, 17.944], [1.82, 5.651, 17.17], [7.468, 0.447, 21.399], [2.049, 7.315, 19.214], [8.579, 5.697, 21.112], [6.094, 7.44, 22.861], [8.808, 7.467, 17.312], [7.465, 3.947, 21.393], [3.286, 0.65, 17.649], [4.801, 2.194, 22.498], [8.912, 7.479, 15.084], [6.055, 2.2, 20.915], [5.402, 2.307, 14.005], [0.844, 7.446, 22.875], [6.055, 9.19, 20.908], [2.216, 3.944, 21.393], [2.218, 0.443, 21.394], [0.116, 8.394, 16.825], [8.517, 10.493, 14.491], [7.153, 1.351, 13.757], [0.632, 7.856, 14.903], [8.503, 0.654, 17.351], [6.601, 10.143, 12.673], [4.08, 5.998, 12.549], [5.369, 4.235, 13.541], [2.572, 10.183, 13.262], [4.654, 0.6, 11.27], [7.436, 4.718, 13.568], [0.851, 9.563, 14.08], [4.405, 7.238, 14.147], [0.098, 8.926, 11.41], [6.307, 7.893, 14.46], [7.118, 6.077, 15.015], [10.161, 0.986, 13.908], [7.152, 2.271, 17.214]]}, "structure_after_r2SCAN": {"cell_angstrom": [10.5, 10.5, 28.0], "elements": "Si O O O O O O Si O Si O O Si O Si Si O O O O O O O Si O Si Si Si O Si O O Si O Si O O O Si Si O O O O O O Si Si O O O O O O Si Si O O O O O Si Si O O O O Si O Si O Si Hf O O Hf O O Hf Hf Hf O O Hf O O Hf O O O O O O Hf Hf O O Hf O O O O O O O O Hf O O Hf O O Hf Hf O O Hf O O O O O O Hf O Hf O O O Hf O O O Hf Hf Hf Hf O O O O O Hf Hf O O Mg Zr Mg O O Mg Mg O O O Zr O O Mg Mg O", "tags": "111010101010111010011001010101100011111010010110000111001101001101000001211112221112221121212212111211121112221221221211222121111212212121212222111111111111111111", "positions_angstrom": [[8.612, 3.693, 12.965], [2.074, -0.034, 11.156], [0.818, 6.262, 13.142], [4.388, 4.452, 5.958], [2.565, 7.842, 11.505], [7.135, 4.186, 5.891], [2.849, 2.432, 11.537], [8.097, 5.47, 6.266], [7.862, 2.496, 11.995], [2.338, 1.19, 5.702], [6.713, 1.517, 9.65], [5.652, 2.505, 7.335], [5.5, 7.366, 9.54], [6.913, 6.549, 9.777], [0.439, 5.468, 11.812], [0.326, 8.301, 8.327], [8.291, 7.955, 11.795], [5.387, 7.601, 7.936], [7.51, 8.94, 6.869], [5.602, 8.687, 10.494], [1.903, 5.28, 11.03], [2.685, 3.723, 7.67], [7.8, 0.941, 7.46], [1.469, 1.604, 11.198], [9.202, 10.196, 5.314], [6.919, 2.775, 10.674], [0.176, 9.542, 5.645], [3.161, 6.318, 11.175], [9.549, 5.746, 5.565], [4.183, 2.025, 10.736], [10.055, 6.286, 10.723], [5.148, 8.707, 5.674], [6.307, 1.23, 8.107], [0.181, 9.492, 7.259], [1.606, 8.95, 10.8], [4.771, 0.476, 15.505], [9.458, 8.26, 9.214], [4.154, 6.507, 9.906], [7.328, 5.203, 8.974], [5.132, 10.328, 5.93], [0.375, 1.601, 12.322], [1.743, 5.409, 5.73], [5.978, 4.854, 8.172], [9.952, 4.239, 12.226], [0.517, 6.892, 7.537], [3.705, 1.965, 9.184], [4.342, 1.695, 14.494], [0.481, 6.482, 5.963], [0.49, 7.967, 5.177], [2.345, 2.781, 5.245], [3.814, 0.568, 5.385], [4.452, 9.115, 12.856], [1.623, 8.626, 9.227], [5.558, 7.278, 17.622], [2.765, 4.144, 6.1], [6.256, 7.944, 6.605], [7.685, 4.016, 9.998], [2.956, 1.276, 13.86], [8.501, 5.274, 7.842], [5.363, 3.14, 11.036], [6.557, 0.323, 5.267], [7.849, 10.387, 6.198], [5.48, 9.752, 11.749], [3.027, 7.318, 15.044], [1.267, 0.123, 5.073], [1.169, 2.122, 9.628], [5.297, 0.058, 7.556], [2.272, 2.344, 8.415], [1.971, 1.234, 7.286], [5.749, 4.013, 6.781], [7.004, 6.656, 5.986], [9.494, 7.801, 10.778], [10.575, 1.676, 22.001], [5.311, 5.72, 14.914], [7.552, 3.499, 18.56], [1.004, 5.094, 18.286], [10.558, -0.246, 17.987], [4.177, 3.424, 22.427], [2.735, 6.923, 20.906], [5.326, 5.173, 21.994], [3.528, 3.442, 17.058], [8.173, 8.726, 16.826], [4.806, 2.096, 17.857], [10.574, 5.175, 22.009], [6.575, 5.174, 20.409], [6.617, -0.078, 22.375], [0.983, 1.551, 18.183], [2.343, 3.444, 18.774], [9.426, 6.926, 22.436], [3.07, 8.764, 17.135], [9.429, -0.068, 22.435], [2.442, 1.649, 16.815], [9.427, 3.424, 22.431], [5.324, 8.67, 21.999], [1.302, 8.667, 18.276], [1.325, 8.668, 20.424], [10.21, 5.111, 16.64], [9.104, 3.285, 16.668], [2.445, 0.006, 18.836], [1.368, 3.426, 22.374], [7.864, 6.892, 18.751], [4.127, 3.2, 15.167], [10.296, 3.264, 18.344], [3.853, 8.672, 20.612], [10.499, 6.91, 18.591], [8.94, 2.851, 14.331], [3.687, 6.736, 17.013], [9.104, 1.676, 20.612], [1.369, -0.075, 22.374], [7.99, 6.925, 20.902], [7.725, 5.351, 16.532], [4.177, 6.923, 22.426], [10.576, 8.674, 22.011], [6.596, 5.337, 18.205], [9.104, 8.677, 20.625], [3.849, 5.173, 20.61], [8.15, 8.773, 13.595], [1.332, 1.674, 20.418], [5.506, -0.303, 18.154], [7.882, -0.023, 18.84], [1.323, 5.178, 20.422], [3.856, 1.672, 20.617], [6.618, 3.43, 22.374], [6.649, 1.55, 18.298], [4.178, -0.079, 22.43], [6.838, 8.722, 18.293], [10.369, 1.752, 16.26], [4.748, 4.924, 17.71], [2.36, 5.147, 16.741], [7.992, -0.074, 20.907], [2.57, 6.823, 18.725], [9.102, 5.176, 20.621], [6.617, 6.92, 22.37], [9.262, 6.947, 16.951], [7.988, 3.426, 20.902], [3.828, 0.156, 17.217], [5.324, 1.673, 22.006], [9.195, 7.312, 14.726], [6.578, 1.68, 20.424], [5.66, 2.12, 13.628], [1.368, 6.925, 22.384], [6.578, 8.669, 20.417], [2.739, 3.423, 20.901], [2.741, -0.078, 20.903], [0.515, 7.99, 16.489], [8.8, 10.495, 14.454], [7.407, 1.26, 13.664], [0.95, 7.658, 14.562], [9.054, 0.064, 16.58], [6.858, 10.126, 12.523], [4.124, 5.895, 12.414], [5.404, 4.104, 13.768], [2.74, 10.103, 13.124], [4.747, 0.58, 11.19], [7.41, 4.721, 13.32], [1.125, 9.436, 13.96], [4.616, 7.221, 13.842], [0.133, 8.79, 11.417], [6.55, 7.853, 14.189], [7.304, 6.076, 14.727], [10.478, 1.254, 14.222], [7.742, 1.699, 16.654]]}, "run_times": ["melt and quench of 2 cells with the learned potential PET-MAD, 64 runs (162 atoms): 2,016 to 4,498 s each on 4 vCPUs (AMD EPYC, Intel Xeon).", "r²SCAN relaxation, 128 runs (162 atoms): 100 to 1,011 s each on 16 vCPUs (AMD EPYC, Intel Xeon).", "HSE06 single point, 4 runs (162 atoms): 415 to 846 s each on 16 vCPUs (AMD EPYC, Intel Xeon)."]}